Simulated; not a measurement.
{"material": "amorphous SiO₂/largely crystalline HfO₂ with an oxide layer of 75% Ti and 25% Y", "family": "dipole layers between amorphous silica and largely crystalline hafnia", "design": {"dopant": "Ti", "codopant": "Y", "share": 25}, "added_cations_1e14_per_cm2": {"Ti": 5.44, "Y": 1.81}, "method": "Learned potentials made this structure. NEP89 quenched the two films, and PET-MAD relaxed them, and then, with every mass set to 25 u, melted the middle of the stack at 5000 K, held it at 3200 K for 4.5 ps, cooled it to 1400 K in 9 ps and then to 100 K, and relaxed it. r²SCAN at 500 eV (PAW, Γ point, dipole correction) then relaxed it for up to 12 steps, towards 0.12 eV/Å. Atoms tagged 0 stayed where the potentials put them, and those tagged 2 moved as one body. The undoped stacks' and crystalline oxides' values were calculated beforehand in the DFT code, with the same PAW files. A threshold shift is the vacuum step of a blank, which is the same stack with a layer of HfO₂, less this stack's.", "check_against_measurements": "This method missed its check: for six elements, differences between mean shifts were 0.32 V off, where 0.25 was allowed and predicting no change gives 0.44. That supports a large change's direction, and not its size. The other quantities are unchecked. Measured with Ti alone, in other stacks: about +0.25 V for 1 nm of its oxide (Maeng et al., Applied Physics Letters 96, 082905, 2010). Measured with Y alone, in other stacks: −0.14 V for 0.1 nm of its oxide, and −0.22 V for 0.7 nm (Zheng et al., IEEE Transactions on Electron Devices, 2022).", "limits": "There is no silicon channel, gate metal or fixed charge, and the layer was put at the interface by hand. The potentials have no explicit long-range electrostatics. PET-MAD's energies favour large dipoles more than r²SCAN's do, so it probably exaggerates differences between layers. The slab's free faces can set its gap. The melt's height is fixed by an assumed volume for each oxide, which the added thickness mostly repeats.", "note": "This is one small glass. Its step scatters from glass to glass by 0.6 to 1.2 V, depending on the layer, so only the mean of many is a prediction. A state's shares are as the DFT code divides it among the atoms, and another division would give other shares.", "zero_of_the_shifts": "The blank only adds HfO₂ to HfO₂, which should shift nothing, yet its vacuum step lies 0.26 ± 0.05 V from that of the stack with no layer, for an unknown cause. So the zero of these shifts is unsure by about that much, and those from the blank were mostly more negative than the measured ones. This layer's mean shift is negative from the blank and positive from the stack with no layer, so the calculation doesn't show which way it moves a threshold.", "threshold_shift_of_all_cells_V": {"mean": -0.105, "standard_error": 0.063, "cells": 127, "mean_from_the_stack_with_no_layer": 0.158}, "r2SCAN": {"vacuum_step_hafnia_less_silica_eV": -1.194, "slab_gap_eV": 3.035, "highest_filled_state_shares": {"Si": 0.0, "O": 0.96, "Hf": 0.03, "Ti": 0.0, "Y": 0.0}, "lowest_empty_state_shares": {"Si": 0.01, "O": 0.2, "Hf": 0.01, "Ti": 0.77, "Y": 0.0}, "threshold_shift_V": -0.047, "largest_force_left_eV_per_angstrom": 0.109, "dopants": {"Ti": {"effective_coordination_number": 4.48, "oxygen_bond_angstrom": 1.899, "share_of_its_oxygens_on_Si": 0.41, "share_of_its_oxygens_on_Hf": 0.45}, "Y": {"effective_coordination_number": 5.38, "oxygen_bond_angstrom": 2.294, "share_of_its_oxygens_on_Si": 0.73, "share_of_its_oxygens_on_Hf": 0.27}}, "Si_O_Si_bridges": 40, "oxygens_on_one_Si": 16, "O_O_bonds": 0}, "structure_from_the_learned_potentials": {"cell_angstrom": [10.5, 10.5, 29.0], "elements": "Si Si O O O O Si Si O Si Si Si O O Si O O O O O Si Si Si O Si Si O O Si Si O Si O O O O O Si Si O O O O O O O O O O O Si O Si O O O Si O O O Si O O O O O O O O Si Si O O O O O Hf Hf Hf O O O Hf O O O O O Hf O Hf O Hf O O O O Hf O O Hf O Hf Hf Hf O O Hf Hf O Hf O O O O O Hf O O O O O Hf Hf Hf O Hf O Hf O O O O O O Hf O O O O O Hf O Hf O O O O O Ti Ti O O O O O Ti O Y O Y Ti Ti O O Ti O", "tags": "11101110100010000010101010011111000100001110011001001010010111100110010111211111121212222121212112221222111211222212111221212112221111222222112111111111111111111111111", "positions_angstrom": [[0.328, 9.905, 13.734], [8.229, 0.943, 9.226], [2.122, 5.829, 9.675], [2.651, 1.291, 7.265], [1.518, 7.024, 12.696], [6.77, 8.84, 12.738], [2.523, 8.264, 12.672], [8.625, 1.405, 6.155], [5.875, 6.43, 11.916], [2.862, 2.906, 7.195], [1.826, 6.92, 8.548], [10.411, 3.842, 6.106], [3.972, 8.162, 13.449], [6.499, 3.457, 7.429], [7.624, 4.631, 7.473], [4.256, 3.054, 6.274], [7.015, 5.874, 6.649], [8.949, 10.359, 5.733], [1.865, 9.509, 13.516], [7.37, 8.236, 5.607], [0.107, 0.41, 10.97], [3.783, 0.12, 7.302], [2.855, 4.424, 10.024], [3.461, 9.398, 6.271], [7.119, 7.504, 11.797], [7.291, 8.768, 8.813], [8.755, 1.414, 7.798], [0.335, 3.918, 13.186], [0.315, 3.454, 11.632], [8.08, 3.914, 10.291], [10.489, 1.896, 11.54], [5.523, 4.828, 11.848], [2.096, 7.242, 5.402], [6.136, 8.044, 7.923], [7.091, 1.838, 5.669], [2.975, 6.524, 16.676], [9.135, 4.276, 7.018], [0.604, 6.722, 5.889], [6.324, 7.329, 6.46], [3.176, 3.6, 8.654], [3.404, 9.315, 16.599], [10.229, 9.963, 12.222], [7.902, 2.324, 9.99], [7.843, 4.937, 9.036], [9.776, 2.42, 5.524], [7.366, 7.99, 10.252], [1.543, 8.397, 9.149], [1.421, 3.504, 6.688], [3.222, 7.095, 7.725], [9.564, 4.243, 10.91], [3.409, 7.758, 6.247], [8.639, 8.682, 7.854], [9.042, 3.833, 16.22], [4.869, 7.239, 5.738], [3.082, 8.817, 11.199], [10.0, 7.893, 5.624], [8.78, 8.806, 6.206], [1.564, 0.216, 10.275], [7.026, 10.352, 9.061], [6.92, 4.193, 11.349], [1.799, 5.509, 16.157], [5.247, 3.963, 13.225], [3.167, 8.282, 19.026], [5.224, 0.85, 7.078], [3.758, 9.966, 8.763], [1.742, 3.669, 10.908], [4.247, 4.618, 10.844], [0.204, 5.249, 5.269], [0.657, 6.54, 7.507], [2.546, 9.496, 9.822], [5.748, 2.313, 6.557], [9.435, 0.138, 9.915], [3.766, 3.372, 18.547], [5.714, 0.661, 17.606], [7.927, 2.549, 23.726], [8.756, 7.817, 17.932], [7.56, 6.168, 18.244], [5.24, 4.222, 19.439], [5.022, 7.806, 19.61], [0.975, 5.948, 20.101], [1.055, 2.803, 19.885], [2.677, 6.054, 23.72], [9.891, 7.987, 19.677], [10.369, 2.552, 23.669], [8.466, 0.635, 18.111], [7.929, 6.048, 23.721], [2.67, 9.553, 23.723], [10.322, 7.805, 21.712], [9.073, 7.801, 23.298], [2.159, 4.471, 15.014], [6.486, 9.549, 22.198], [6.397, 6.149, 19.961], [9.074, 0.798, 23.301], [0.472, 6.378, 15.704], [7.6, 4.296, 21.909], [9.989, 8.597, 14.347], [8.228, 10.279, 15.207], [3.821, 0.8, 23.299], [5.073, 0.799, 21.714], [7.602, 0.797, 21.913], [2.038, 2.567, 18.077], [5.073, 7.798, 21.712], [3.821, 7.802, 23.296], [3.823, 4.301, 23.3], [9.915, 0.808, 19.638], [8.856, 9.622, 20.068], [0.765, 7.681, 18.073], [1.237, 6.054, 22.193], [9.443, 0.984, 16.31], [0.157, 9.564, 16.629], [6.487, 6.048, 22.198], [7.601, 7.8, 21.911], [5.073, 4.3, 21.716], [10.324, 0.8, 21.713], [0.914, 9.627, 19.891], [10.37, 6.053, 23.666], [2.329, 6.396, 18.726], [6.11, 9.484, 20.011], [2.689, 2.28, 13.373], [2.351, 7.805, 21.904], [2.352, 0.804, 21.907], [2.43, 2.052, 16.099], [6.486, 2.546, 22.199], [4.126, 0.771, 16.468], [1.234, 9.554, 22.193], [6.24, 2.521, 20.005], [6.753, 0.718, 19.166], [10.365, 9.554, 23.668], [1.238, 2.553, 22.195], [2.676, 2.553, 23.724], [9.072, 4.672, 17.669], [3.007, 0.779, 18.276], [8.928, 6.062, 19.789], [8.98, 2.608, 19.841], [5.112, 9.549, 23.666], [9.074, 4.298, 23.296], [5.118, 2.549, 23.672], [5.119, 6.053, 23.672], [7.922, 9.55, 23.731], [2.352, 4.302, 21.909], [3.971, 5.911, 19.667], [9.985, 4.27, 19.646], [10.324, 4.299, 21.71], [1.851, 9.628, 17.96], [8.025, 2.557, 16.242], [8.418, 6.987, 12.6], [8.471, 4.777, 15.05], [8.282, 7.397, 15.603], [0.49, 1.064, 17.919], [7.878, 8.711, 14.451], [5.094, 9.608, 13.53], [0.222, 0.835, 14.542], [1.488, 4.734, 17.627], [5.789, 7.498, 17.723], [4.064, 0.274, 14.502], [6.285, 4.649, 17.721], [4.787, 7.662, 16.105], [5.331, 6.223, 15.366], [10.175, 6.151, 13.538], [10.443, 2.996, 16.041], [6.238, 4.215, 15.369], [4.528, 2.009, 13.586], [9.962, 7.902, 16.429], [5.915, 8.911, 15.131], [5.098, 2.353, 15.329], [1.489, 2.766, 14.586], [5.37, 0.786, 12.571]]}, "structure_after_r2SCAN": {"cell_angstrom": [10.5, 10.5, 29.0], "elements": "Si Si O O O O Si Si O Si Si Si O O Si O O O O O Si Si Si O Si Si O O Si Si O Si O O O O O Si Si O O O O O O O O O O O Si O Si O O O Si O O O Si O O O O O O O O Si Si O O O O O Hf Hf Hf O O O Hf O O O O O Hf O Hf O Hf O O O O Hf O O Hf O Hf Hf Hf O O Hf Hf O Hf O O O O O Hf O O O O O Hf Hf Hf O Hf O Hf O O O O O O Hf O O O O O Hf O Hf O O O O O Ti Ti O O O O O Ti O Y O Y Ti Ti O O Ti O", "tags": "11101110100010000010101010011111000100001110011001001010010111100110010111211111121212222121212112221222111211222212111221212112221111222222112111111111111111111111111", "positions_angstrom": [[0.459, 10.04, 13.665], [8.226, 0.946, 9.225], [2.121, 5.834, 9.672], [2.651, 1.291, 7.265], [1.675, 7.095, 12.688], [6.884, 8.922, 12.668], [2.654, 8.346, 12.675], [8.625, 1.405, 6.155], [5.939, 6.516, 11.878], [2.862, 2.906, 7.195], [1.826, 6.92, 8.548], [10.411, 3.842, 6.106], [4.103, 8.289, 13.466], [6.499, 3.457, 7.429], [7.624, 4.631, 7.473], [4.256, 3.054, 6.274], [7.015, 5.874, 6.649], [8.949, 10.359, 5.733], [1.986, 9.602, 13.484], [7.37, 8.236, 5.607], [0.142, 0.447, 10.908], [3.783, 0.12, 7.302], [2.89, 4.45, 10.004], [3.461, 9.398, 6.271], [7.208, 7.558, 11.772], [7.291, 8.768, 8.813], [8.755, 1.414, 7.798], [0.426, 3.987, 13.098], [0.357, 3.479, 11.565], [8.102, 3.917, 10.276], [10.515, 1.93, 11.479], [5.569, 4.927, 11.788], [2.096, 7.242, 5.402], [6.136, 8.044, 7.923], [7.091, 1.838, 5.669], [3.153, 6.755, 16.445], [9.135, 4.276, 7.018], [0.604, 6.722, 5.889], [6.324, 7.329, 6.46], [3.176, 3.6, 8.654], [3.564, 9.56, 16.441], [10.327, 10.008, 12.173], [7.894, 2.33, 9.987], [7.843, 4.937, 9.036], [9.776, 2.42, 5.524], [7.43, 7.995, 10.223], [1.56, 8.386, 9.185], [1.421, 3.504, 6.688], [3.222, 7.095, 7.725], [9.6, 4.252, 10.847], [3.409, 7.758, 6.247], [8.639, 8.682, 7.854], [9.251, 4.093, 16.028], [4.869, 7.239, 5.738], [3.177, 8.892, 11.194], [10.0, 7.893, 5.624], [8.78, 8.806, 6.206], [1.594, 0.243, 10.22], [7.026, 10.352, 9.061], [6.962, 4.24, 11.342], [1.955, 5.735, 15.972], [5.294, 4.111, 13.178], [3.359, 8.565, 18.85], [5.224, 0.85, 7.078], [3.758, 9.966, 8.763], [1.788, 3.663, 10.858], [4.296, 4.692, 10.786], [0.204, 5.249, 5.269], [0.657, 6.54, 7.507], [2.568, 9.502, 9.818], [5.748, 2.313, 6.557], [9.446, 0.149, 9.893], [4.017, 3.655, 18.309], [5.947, 0.9, 17.464], [8.165, 2.874, 23.506], [8.928, 8.185, 17.786], [7.765, 6.494, 18.002], [5.468, 4.527, 19.224], [5.233, 8.114, 19.394], [1.224, 6.241, 19.894], [1.288, 3.067, 19.686], [2.915, 6.379, 23.5], [10.082, 8.338, 19.488], [10.607, 2.877, 23.449], [8.692, 0.992, 17.929], [8.167, 6.373, 23.501], [2.909, 9.878, 23.504], [10.561, 8.13, 21.492], [9.312, 8.126, 23.079], [2.29, 4.699, 14.821], [6.725, 9.874, 21.979], [6.632, 6.478, 19.737], [9.313, 1.123, 23.081], [0.612, 6.595, 15.583], [7.838, 4.621, 21.689], [10.102, 8.754, 14.298], [8.383, 10.511, 15.058], [4.059, 1.125, 23.079], [5.311, 1.124, 21.494], [7.84, 1.122, 21.693], [2.276, 2.842, 17.891], [5.312, 8.123, 21.492], [4.059, 8.127, 23.076], [4.061, 4.626, 23.08], [10.162, 1.176, 19.437], [9.075, 9.992, 19.872], [0.959, 7.966, 17.892], [1.476, 6.379, 21.973], [9.62, 1.238, 16.134], [0.312, 9.837, 16.479], [6.725, 6.373, 21.978], [7.839, 8.125, 21.691], [5.311, 4.624, 21.496], [10.562, 1.125, 21.493], [1.131, 9.938, 19.697], [10.608, 6.378, 23.446], [2.552, 6.693, 18.518], [6.336, 9.771, 19.804], [2.85, 2.46, 13.208], [2.589, 8.13, 21.685], [2.59, 1.128, 21.687], [2.669, 2.294, 15.92], [6.724, 2.871, 21.979], [4.354, 0.974, 16.327], [1.473, 9.879, 21.974], [6.468, 2.84, 19.795], [6.997, 1.015, 19.01], [10.603, 9.879, 23.448], [1.476, 2.878, 21.976], [2.914, 2.878, 23.505], [9.277, 4.975, 17.437], [3.233, 1.052, 18.104], [9.161, 6.377, 19.551], [9.221, 2.965, 19.63], [5.35, 9.874, 23.446], [9.312, 4.623, 23.076], [5.356, 2.874, 23.453], [5.358, 6.378, 23.452], [8.161, 9.874, 23.512], [2.59, 4.627, 21.689], [4.195, 6.206, 19.44], [10.232, 4.62, 19.416], [10.562, 4.624, 21.49], [2.04, 9.919, 17.781], [8.201, 2.843, 16.026], [8.524, 7.037, 12.515], [8.711, 5.018, 14.827], [8.374, 7.611, 15.554], [0.726, 1.345, 17.704], [7.972, 8.919, 14.394], [5.213, 9.784, 13.408], [0.398, 1.013, 14.393], [1.679, 4.983, 17.456], [5.95, 7.765, 17.503], [4.169, 0.466, 14.345], [6.512, 4.941, 17.513], [4.922, 7.832, 15.893], [5.566, 6.417, 15.188], [10.284, 6.238, 13.443], [10.636, 3.228, 15.88], [6.439, 4.368, 15.229], [4.677, 2.155, 13.45], [10.138, 8.164, 16.284], [6.044, 9.189, 15.025], [5.34, 2.485, 15.17], [1.668, 2.955, 14.434], [5.528, 0.92, 12.437]]}, "run_times": ["melt and quench of 2 cells with the learned potential PET-MAD, 64 runs (167 atoms): 3,027 to 7,310 s each on 4 vCPUs (AMD EPYC, Intel Xeon).", "r²SCAN relaxation, 128 runs (167 atoms): 113 to 884 s each on 16 vCPUs (AMD EPYC, Intel Xeon).", "HSE06 single point, 4 runs (167 atoms): 478 to 940 s each on 16 vCPUs (AMD EPYC, Intel Xeon)."]}